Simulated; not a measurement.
{"formula": "La8SnSb3Te4", "space_group": "R-3m", "property": "relaxed structure and formation energy", "method": {"name": "r²SCAN+rVV10", "program": "dft"}, "notes": ["A learned potential took the relaxation's first steps, and DFT finished it. No distortion of lower symmetry was looked for, except any that an order of spins or orbitals brings, so the crystal may be unstable against one.", "The values with spin–orbit coupling rest on a further run, with no atom moved. All the others leave it out.", "The hull is built from a list of measured and predicted phases of these elements, in the same method. Most of those were relaxed by a learned potential and then loosely by DFT, which in a few left the potential's cell as it was.", "The states at the Fermi level are averaged over about 0.1 eV.", "A label such as La1 counts that element's sites, in the structure's order.", "Our list of phases has no other structure of this formula, so none was compared."], "values": {"formation_energy_eV_per_atom": -1.658, "energy_above_hull_meV_per_atom": 2, "cohesive_energy_eV_per_atom": 5.14, "band_gap_eV": 0.0, "states_at_fermi_level_per_eV_per_atom": 0.42, "unenhanced_sommerfeld_coefficient_mJ_per_K2_per_mol_of_atoms": 0.99, "density_g_per_cm3": 6.33, "volume_Å3_per_atom": 34.5, "magnetic_order": "none", "formation_energy_with_spin_orbit_eV_per_atom": -1.658, "band_gap_with_spin_orbit_eV": 0.0, "states_at_fermi_level_with_spin_orbit_per_eV_per_atom": 0.42, "dimensions_of_bonding": 3, "is_polar": false, "nearest_neighbours_Å": {"La–Sn": 3.2, "La–Sb": 3.22, "La–Te": 3.29}, "neighbours": {"La1": "3 Sb at 3.22 Å and 3 Te at 3.29 Å", "La2": "1 Sn at 3.20 Å, 2 Sb at 3.22 Å and 3 Te (2 at 3.29 and 1 at 3.31 Å)", "Sn": "6 La at 3.20 Å [octahedron]", "Sb": "6 La at 3.22 Å [octahedron]", "Te1": "6 La at 3.31 Å [TeLa₆ octahedron]", "Te2": "6 La at 3.29 Å [TeLa₆ octahedron]"}, "lowest_mixture_of_other_formulas": [{"formula": "La3Sb2Te", "space_group": "Immm", "share_of_atoms": 0.375, "formation_energy_eV_per_atom": -1.672, "structure_is_from": "Alexandria"}, {"formula": "La3SnTe2", "space_group": "C2/c", "share_of_atoms": 0.375, "formation_energy_eV_per_atom": -1.605, "structure_is_from": "Alexandria"}, {"formula": "La2SbTe", "space_group": "R-3m", "share_of_atoms": 0.25, "formation_energy_eV_per_atom": -1.725, "structure_is_by_analogy": true}], "energy_above_that_mixture_meV_per_atom": 2}, "structure": {"cell": {"a": 9.211, "c": 22.541}, "sites": [["La", "6c", 0, 0, 0.253], ["La", "18h", 0.1656, 0.8344, 0.0802], ["Sn", "3a", 0, 0, 0], ["Sb", "9e", 0.5, 0, 0], ["Te", "3b", 0, 0, 0.5], ["Te", "9d", 0.5, 0, 0.5]], "relaxed_in": "r²SCAN+rVV10", "before_relaxation": {"source": "a calculated one from the Alexandria database", "space_group": "R-3m", "cell": {"a": 9.238, "c": 22.584}, "sites": [["La", "6c", 0, 0, 0.2528], ["La", "18h", 0.1658, 0.8342, 0.0804], ["Sn", "3a", 0, 0, 0], ["Sb", "9e", 0.5, 0, 0], ["Te", "3b", 0, 0, 0.5], ["Te", "9d", 0.5, 0, 0.5]]}}, "notes_on_the_results": {"notes": ["Through its 3 Te, each La shares edges with 3 La, and corners with 9 La (La–Te–La 88 to 180°). That count leaves out Sn and Sb.", "The formation energy is relative to double hcp La, grey Sn, rhombohedral Sb and trigonal Te.", "No lower state came from starting with parallel spins."], "on_the_method": {"known_error": "On compounds with a large volume per atom in our tests, it missed measured formation enthalpies by 0.06 eV per atom and volumes by 1.7% on average. Its competing phases and elements may have used any of our builds. Put on one zero, their energies agreed within 0.13 meV per atom in nine of ten, but about one magnetic run in fifty ended in another state."}}, "run_times": {"relaxation_and_ground_state": ["The learned potential PET-MAD, first guess at the structure, which DFT may not use (16 atoms): 12 s on 4 vCPUs (Intel Xeon).", "r²SCAN+rVV10 single point, 2 runs (16 atoms): 24 s (16 k-points, spin-polarised) and 31 s (4×4×4 k-mesh, light settings) on 4 vCPUs.", "r²SCAN+rVV10 single point, 3 runs (16 atoms): from 10 s (4×4×4 k-mesh, spin-polarised, light settings) to 31 s (432 k-points) on 16 vCPUs (Intel Xeon), summing to 52 s.", "r²SCAN+rVV10 relaxation (16 atoms, 4×4×4 k-mesh, 5 steps): 17 s on 16 vCPUs (AMD EPYC).", "r²SCAN+rVV10 single point with band energies (16 atoms, 108 k-points, bands at 60 k-points): 25 s on 16 vCPUs (AMD EPYC).", "r²SCAN+rVV10 single point with density of states (16 atoms, 50 k-points, 400-point k-mesh for the density of states): 18 s on 16 vCPUs (Intel Xeon).", "r²SCAN+rVV10+SOC single point with density of states (16 atoms, 50 k-points, 400-point k-mesh for the density of states): 79 s on 16 vCPUs (AMD EPYC).", "Together these used 55 vCPU-minutes."]}}